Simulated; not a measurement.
{"title": "Selective deposition: Si(NCO)₄ [tetrakis(isocyanato)silane] on a layer of the inhibitor SiMe₃(NMe₂) [(dimethylamino)trimethylsilane] on amorphous SiO₂ with 4.1 OH per nm²", "layer": {"each_molecule_binds_by": "SiMe₃(NMe₂) + H* → SiC₃H₉* + C₂H₇N", "molecules_in_the_full_cell": 4, "molecules_per_nm2": 2.8, "note": "The layer is taken as given here, whether or not it would form and last at a process's temperature."}, "notation": "A star marks what is bound to the surface, and an inhibitor's group is written as its formula in square brackets.", "series": [{"series": "Selective deposition: Si(NCO)₄ [tetrakis(isocyanato)silane] on a layer of SiMe₃(NMe₂) [(dimethylamino)trimethylsilane] on each surface", "what_changes": "the surface"}, {"series": "Selective deposition: each precursor on a layer of SiMe₃(NMe₂) [(dimethylamino)trimethylsilane] on amorphous SiO₂ with 4.1 OH per nm²", "what_changes": "the precursor"}, {"series": "Selective deposition: Si(NCO)₄ [tetrakis(isocyanato)silane] on a layer of each inhibitor on amorphous SiO₂ with 4.1 OH per nm²", "what_changes": "the inhibitor"}], "method": {"slab": "The slab was cut from a glass that the learned potential PET-MAD-S 1.6 quenched from the melt, and that r²SCAN+rVV10 relaxed to zero stress. Its lower part is held, and the cut bonds there are capped with H or OH. That potential chose which silanols to condense, and annealed the top, and r²SCAN+rVV10 then chose among several forms. Learned potentials proposed the layer's packing. For this record DFT relaxed all but the 34 held atoms of the slab's 149 (Si₃₃C₁₂H₄₄O₆₀), in a periodic cell of 12.05 by 12.04 Å at 91° (1.45 nm²) that is 30 Å high. Those atoms and that height are the full layer's.", "dft": "Plane-wave PAW DFT, with a cutoff of 540 eV (around which the plane waves fade out), the Γ point alone, Gaussian smearing of 0.01 eV and a dipole correction. Each gas is one molecule in a box, at the same cutoff. Structures were converged on r²SCAN+rVV10's own forces, to 0.05 eV/Å, or at worst 0.1, unless a doubt says otherwise, by our optimiser, in which a learned potential only chooses the next point. Each energy is then a single point with a search for lower electronic states, magnetic ones included. The values in HSE06-D3(BJ), optB88-vdW, rev-vdW-DF2 and ωB97M-V are such single points on r²SCAN+rVV10's structures, and not those methods' own minima or saddles.", "search": "The structures were proposed by the potential PET-MAD (PET-MAD-S 1.6, learned from r²SCAN without spin), with D3(BJ) added. For binding, the whole precursor was dropped on the layer from up to 32 starts, and the lowest were briefly annealed with the layer. A reaction's own start counts as bound too, unless the potential's way in to it has a hump that would hinder it. A lower start behind such a hump is noted, or listed as a reaction if it binds by over 1.8 eV. Each search's energies count from the lowest, in DFT, of a few forms of the layer alone, among them any lower one that it had itself made. These reactions were searched, unless a note says otherwise: the sort that is fastest on the clean face and up to two others, at the roomiest places that the layer leaves, and the likeliest of a few sorts of attack on the inhibitor. For each, the precursor was lowered into the layer from up to 32 starts, held with its bonds half made, and annealed. The lowest structures were climbed to saddles, or scanned along those bonds. Where the top was low, the precursor was also drawn back out by stages, to look for a higher point on its way in. DFT then converged the best path's top and its products, but didn't follow the path between them. A saddle has a negative curvature in DFT along the reacting bonds, and may have soft unstable motions besides. Where none was reached, the top is a structure that springs held, without the springs' energy, which can lie above or below the true saddle. Where the way in has a top too, the values are for the one whose free energy at 500 K is estimated to be higher, and each rate takes whichever is higher by its own method and temperature. A second learned potential also annealed some of the best structures, and its structure is used where DFT found that clearly lower. A lower pose or path, or another reaction altogether, may exist.", "states": "All of these are r²SCAN+rVV10's, unless a key names another method. An atom's number is its place in the cell, and a bonded neighbour is any atom within about 1.3 times the sum of the covalent radii, which at a saddle can be a mere contact. Energies count from the surface before the step, with any arriving gas far away. A slab's gap and edges are those of the whole thin slab at its k-points, surface states and underside included, so they aren't the material's own. The dipole is the whole cell's, and is positive where its positive end is on top. The room above a site is the mean distance to the inhibitors' nearest heavy atom from points 1.5, 3 and 4.5 Å above it, each counted up to 6 Å. Positions are those of the precursor and the atoms that hold it, with the vacuum along +z.", "rates": "Rates are by transition-state theory, from each named method's energies on r²SCAN+rVV10's structures, with a value for each temperature. The spread is the range of the methods' logarithms. rev-vdW-DF2 and optB88-vdW are close kin, so their agreement shows little. Gases are ideal, with their translation, rigid rotation, symmetry number and spin. Calculated vibrations are r²SCAN+rVV10's harmonic ones, of the whole molecule and of the surface's light atoms that it engages. A small imaginary one counts as real, and any under 50 cm⁻¹ is raised to that. Estimated vibrations come from a rule of ours, which turns a gas's rigid motions into soft vibrations and is fitted to calculated ones, so their prefactors are only typical ones. On 919 calculated states, most of them outside that fit, it misses the free energy's thermal part by 12% on average (about 13-fold in a rate at 280 °C), and by far more with bulky ligands, so it's shifted to match a like calculated state where there is one. For a bulky precursor that is bonded or reacting on an insulator's layer, that shift instead comes from fits of ours to how tightly its structure is held, made on about 4,000 calculated states. With each face left out in turn, they miss those states' thermal part by 5% on average (about threefold in a rate at 250 °C). They're less sure in the most crowded states, and at a top that is no saddle. Every site is taken to cover 0.2 nm², to match the calculated one, to ignore its neighbours and to trap each molecule that strikes it while it's empty. Desorption follows from that by detailed balance. “At once” marks a constant over kT/h, about 10¹³ s⁻¹, where this theory fails and no spread is given. A reaction's rate is how fast an unreacted site is converted for good, if that were its only reaction. A product can fall back until its by-product leaves, or until a further step uses it up, which is assumed to take a second. Only the time that a site spends unreacted is counted, so a rate can exceed that step's. The rate includes the wait for a molecule, so it can't exceed the collisions, and methods that all reach that limit may still differ on the barrier. Tunnelling, other conformers and a weakly bound molecule's free gliding are left out, so the spread isn't the whole error. These are single steps on an ideal face, and not rates of growth."}, "known_errors": ["This method's transition states missed our check against measurements: r²SCAN+rVV10 put 18 of 19, mostly of small molecules on silicon and metals, lower against the gas than experiments do, and was off by 0.38 eV on average (76% of their mean size, or 3.7 decades in a rate at 250 °C), and rev-vdW-DF2 by 0.30 eV (59%). A second check judged r²SCAN+rVV10's mean errors by pass marks that we fixed beforehand. Its measurements are mostly of small molecules, and its desorptions mostly of weakly bound ones, near 200 K. The 55 free-energy barriers to desorption from metals were 22% off, mostly too high, which passes, but is no better than guessing one value for all (rev-vdW-DF2 was 30% off, mostly too low, and misses). Without Au and Ag r²SCAN+rVV10's error is 32%, which would miss. The 31 on bare oxides and graphite were 18% off, which passes (rev-vdW-DF2 was 29% off, and misses). The 20 prefactors of desorption were 1.5 decades off, mostly too high, which only just passes, but is no better than guessing one value for all. The 16 free-energy barriers to a first reaction on metals were 26% off, mostly too low, which misses (rev-vdW-DF2 was 26% off, mostly too low, and misses). The 14 free-energy barriers to a layer's decomposition on metals were 51% off, mostly too high, which misses, and is no better than guessing one value for all (rev-vdW-DF2 was 50% off, and misses). The worst was four times too high, in a perfect layer that left its fragments no free site, and 3 more layers gave no value. The 10 chances that a precursor reacts at a collision were 4.2 decades off, too high in 8, which misses, and is no better than guessing one value for all (rev-vdW-DF2 was 4.0 decades off, too high in 8, and misses). About half of those references are our estimates from the dose that saturates a face, whereas the calculation is for its best site. The 12 chances that H₂ or CH₄ reacts at a collision with a metal were 1.6 decades off, too high in 12, which passes (rev-vdW-DF2 was 1.0 decades off, too high in 10, and passes). The 43 full layers' densities were 27% off, which misses. On metals the outcome was right for 42 of 43 molecules that react on heating, and 18 of 27 that leave whole, which misses. Another 5 of its slowest cases hadn't ended. No rate was checked for a precursor of Mo, Ru or Hf, on a native oxide, or for any precursor on a layer.", "The layer is one packing in a small periodic cell, on an ideal slab, and a missing molecule repeats in every cell. A real layer has a range of gaps, and boundaries and dirt, and can spread aside to make room. A co-reactant can also change it, as by hydrolysing a silane's remaining ligands. So these numbers don't say whether a real film grows. No barrier in a layer has been checked against a measurement.", "Forty cases on layers were searched again, from another seed and with twice the effort. In r²SCAN+rVV10, 76 bound states moved by 0.06 eV on average (5% of the binding), and three were lower by 0.2 to 0.9 eV. 126 reactions' tops moved by 0.15 eV (13% of their mean distance from the gas's level): 12 were lower by 0.2 to 1.3 eV, and 14 higher by 0.2 to 1.0. So the fastest rate at 250 °C moved over a hundredfold on 17 of 75 faces. Both searches share their potentials and their rules for sites, and can miss the same path.", "Outside the rates, energies are electronic ones, extrapolated to no smearing, with no zero-point, thermal or entropy terms and no spin–orbit coupling. They hold for this slab and coverage, and the slab's size wasn't varied for this case.", "These are calculated steps on ideal slabs, and no forecast of whether or where a film grows, even where the methods agree. A rule that we built on such steps called 22 of 50 published cases of selective deposition rightly (44%), where always saying “no selectivity” gets 25.", "The SiO₂ slab isn't in its lowest form. The values here count from the slab as it was prepared, unless they say otherwise."], "doubts": ["This is one patch of 1.5 nm² of one glass, whose sites differ from each other and from other patches'. It has strained small rings, and hollows about 5 Å deep."], "on_the_full_layer": {"the_layer_alone": {"room_above_the_roomiest_site_Å": 3.2, "gap_eV": {"r²SCAN+rVV10": 5.7, "HSE06-D3(BJ)": 6.59}, "band_edges_from_the_vacuum_eV": {"r²SCAN+rVV10": {"highest_filled": -6.93, "lowest_empty": -1.22}, "HSE06-D3(BJ)": {"highest_filled": -7.57, "lowest_empty": -0.97}}, "dipole_e_Å": 0.06}, "binding": {"value": {"quantity": "adsorption energy of the whole precursor, which is negative where it binds", "eV": {"r²SCAN+rVV10": -0.79, "HSE06-D3(BJ)": -0.77, "optB88-vdW": -0.97, "rev-vdW-DF2": -0.6, "ωB97M-V": -0.87}, "agreement": "The slab's 5 methods with dispersion agree on the sign, and span 0.37 eV, or 47% of r²SCAN+rVV10's value."}, "held_by": "hydrogen bonding of its O to the face's H", "shortest_distances_Å": {"its O to the face's H": 2.06}, "height_of_its_Si_above_the_undisturbed_layer's_highest_heavy_atom_Å": 0.3, "bader_charge_of_the_bound_molecule_e": -0.03}, "reactions": [{"sort": "exchange of its NCO with the face's O–H", "equation": "O–H* + Si(NCO)₄ → O–Si(NCO)₃* + HNCO", "outcome": "DFT converged a saddle, which in the learned potential leads from the whole precursor to the products. On the way in between the inhibitors, the potential found no hump that lay above both its own top of the reaction and a level 1.1 eV under the gas.", "values": [{"quantity": "energy of the saddle, from the layer and the gas apart", "eV": {"r²SCAN+rVV10": 1.9, "HSE06-D3(BJ)": 2.09, "optB88-vdW": 1.74, "rev-vdW-DF2": 2.07, "ωB97M-V": 1.86}, "agreement": "The slab's 5 methods with dispersion agree on the sign, and span 0.35 eV, or 18% of r²SCAN+rVV10's value."}, {"quantity": "barrier, from the bound precursor to the saddle", "eV": {"r²SCAN+rVV10": 2.69, "HSE06-D3(BJ)": 2.86, "optB88-vdW": 2.71, "rev-vdW-DF2": 2.67, "ωB97M-V": 2.74}, "agreement": "The slab's 5 methods with dispersion span 0.19 eV, or 7% of r²SCAN+rVV10's value."}, {"quantity": "that top less the same reaction's on the clean face, each from its own reactants apart, in its own cell and at its own best site, which needn't be the same one", "eV": {"r²SCAN+rVV10": 1.67, "HSE06-D3(BJ)": 1.84, "optB88-vdW": 1.55, "rev-vdW-DF2": 1.75, "ωB97M-V": 1.49}, "agreement": "The slab's 5 methods with dispersion agree on the sign, and span 0.35 eV, or 21% of r²SCAN+rVV10's value."}, {"quantity": "reaction energy with all the products on the surface, from the layer and the gas apart", "eV": {"r²SCAN+rVV10": -0.12, "HSE06-D3(BJ)": 0.08, "optB88-vdW": -0.25, "rev-vdW-DF2": 0.19, "ωB97M-V": -0.28}, "agreement": "The slab's 5 methods with dispersion disagree on the sign, and span 0.47 eV, or 392% of r²SCAN+rVV10's value."}, {"quantity": "reaction energy with its last product in the gas, from the layer and the gas apart", "eV": {"r²SCAN+rVV10": 0.3, "HSE06-D3(BJ)": 0.4, "optB88-vdW": 0.21, "rev-vdW-DF2": 0.49, "ωB97M-V": 0.17}, "agreement": "The slab's 5 methods with dispersion agree on the sign, and span 0.32 eV, or 107% of r²SCAN+rVV10's value."}], "states": [{"state": "the reaction's top", "energy_eV": 1.9, "lengths_Å": {"H93–N156": 1.17, "Si150–O92": 1.81, "O92–H93": 1.3, "Si150–N156": 1.98}, "height_of_its_Si_above_the_undisturbed_layer's_highest_heavy_atom_Å": -1.0, "bonded_neighbours_Å": {"O92": "Si72 1.63, Si150 1.81", "H93": "N156 1.17", "Si150": "N162 1.70, N153 1.72, N159 1.77, N156 1.98, O92 1.81", "N156": "H93 1.17, C155 1.22, Si150 1.98"}, "bader_charges_e": {"O92": -1.58, "H93": 0.59, "Si150": 3.29, "N156": -1.61}, "gap_eV": {"r²SCAN+rVV10": 4.58, "HSE06-D3(BJ)": 5.56}, "dipole_e_Å": -0.61}, {"state": "the products on the surface", "energy_eV": -0.12, "lengths_Å": {"H93–N156": 1.01, "Si150–O92": 1.62, "O92–H93": 2.08, "Si150–N156": 3.86}, "height_of_its_Si_above_the_undisturbed_layer's_highest_heavy_atom_Å": -1.2, "bonded_neighbours_Å": {"O92": "Si150 1.62, Si72 1.64", "H93": "N156 1.01", "Si150": "O92 1.62, N162 1.68, N153 1.69, N159 1.69", "N156": "H93 1.01, C155 1.21"}, "bader_charges_e": {"O92": -1.67, "H93": 0.5, "Si150": 3.31, "N156": -1.38}, "gap_eV": {"r²SCAN+rVV10": 5.54, "HSE06-D3(BJ)": 6.46}, "dipole_e_Å": -0.32}, {"state": "the surface without what leaves", "energy_eV": 0.3, "lengths_Å": {"Si150–O92": 1.61}, "height_of_its_Si_above_the_undisturbed_layer's_highest_heavy_atom_Å": -1.2, "bonded_neighbours_Å": {"O92": "Si150 1.61, Si72 1.63", "Si150": "O92 1.61, N162 1.68, N159 1.69, N153 1.69"}, "bader_charges_e": {"O92": -1.67, "Si150": 3.32}, "gap_eV": {"r²SCAN+rVV10": 5.54, "HSE06-D3(BJ)": 6.44}, "dipole_e_Å": -0.34}]}, {"sort": "an attack across the Si–O bond that anchors the inhibitor", "equation": "O–[C₃H₉Si]* + Si(NCO)₄ → O–Si(NCO)₃* + [C₃H₉Si]NCO"}], "rates": {"celsius": [150, 250, 350], "gas_pressure_Pa": 10, "log10_collisions_with_a_site_per_second": [4.3, 4.2, 4.2], "the_whole_molecule": {"vibrations": "estimated", "entropy_of_adsorption_J_per_mol_K_at_250_C_and_1_bar": -187, "desorption": {"log10_prefactor_per_second_at_250_C": 17.8, "arrhenius_activation_energy_eV_at_250_C": {"r²SCAN+rVV10": 0.68, "optB88-vdW": 0.86, "HSE06-D3(BJ)": 0.66, "ωB97M-V": 0.76}, "log10_rate_constant_per_second": {"r²SCAN+rVV10": [9.7, 11.3, 12.3], "rev-vdW-DF2": [12.0, "at once", "at once"], "optB88-vdW": [7.5, 9.5, 10.8], "HSE06-D3(BJ)": [9.9, 11.5, 12.5], "ωB97M-V": [8.7, 10.5, 11.6], "spread": [4.5, null, null]}}, "log10_share_of_sites_taken_if_it_did_not_react": {"r²SCAN+rVV10": [-5.4, -7.0, -8.1], "rev-vdW-DF2": [-7.7, -8.9, -9.7], "optB88-vdW": [-3.3, -5.3, -6.6], "HSE06-D3(BJ)": [-5.7, -7.2, -8.3], "ωB97M-V": [-4.4, -6.2, -7.4], "spread": [4.4, 3.6, 3.1]}}, "reactions": [{"equation": "O–H* + Si(NCO)₄ → O–Si(NCO)₃* + HNCO", "vibrations": "estimated", "over_its_transition_state_from_the_bound_molecule": {"log10_prefactor_per_second_at_250_C": 8.8, "log10_rate_constant_per_second": {"r²SCAN+rVV10": [-22.2, -16.3, -12.3], "rev-vdW-DF2": [-21.9, -16.1, -12.1], "optB88-vdW": [-22.4, -16.5, -12.4], "HSE06-D3(BJ)": [-24.2, -17.9, -13.6], "ωB97M-V": [-22.8, -16.8, -12.7], "spread": [2.3, 1.8, 1.5]}}, "log10_rate_per_site_per_second_if_it_were_the_only_reaction": {"r²SCAN+rVV10": [-27.6, -23.3, -20.4], "rev-vdW-DF2": [-29.7, -25.0, -21.8], "optB88-vdW": [-25.7, -21.8, -19.1], "HSE06-D3(BJ)": [-29.9, -25.2, -21.9], "ωB97M-V": [-27.2, -23.0, -20.1], "spread": [4.2, 3.4, 2.8]}}, {"equation": "O–[C₃H₉Si]* + Si(NCO)₄ → O–Si(NCO)₃* + [C₃H₉Si]NCO, where the inhibitor's group is in square brackets", "vibrations": "estimated", "over_its_transition_state_from_the_bound_molecule": {"log10_prefactor_per_second_at_250_C": 9.2, "arrhenius_activation_energy_eV_at_250_C": {"r²SCAN+rVV10": 2.5, "rev-vdW-DF2": 2.43, "optB88-vdW": 2.48, "HSE06-D3(BJ)": 2.6, "ωB97M-V": 2.42}, "log10_rate_constant_per_second": {"r²SCAN+rVV10": [-20.5, -14.9, -11.0], "rev-vdW-DF2": [-19.7, -14.2, -10.4], "optB88-vdW": [-20.3, -14.7, -10.8], "HSE06-D3(BJ)": [-21.8, -15.9, -11.8], "ωB97M-V": [-19.7, -14.2, -10.4], "spread": [2.1, 1.7, 1.4]}}, "log10_reverse_rate_constant_per_second": {"r²SCAN+rVV10": [-18.4, -12.8, -9.0], "rev-vdW-DF2": [-17.4, -12.0, -8.3], "optB88-vdW": [-17.8, -12.3, -8.6], "HSE06-D3(BJ)": [-18.8, -13.1, -9.2], "ωB97M-V": [-17.6, -12.2, -8.4], "spread": [1.4, 1.1, 0.9]}, "desorption_of_its_by_product": "at once", "log10_chance_that_a_colliding_molecule_reacts_before_it_leaves": {"r²SCAN+rVV10": [-30.2, -26.1, -23.3], "rev-vdW-DF2": [-31.7, -27.3, -24.3], "optB88-vdW": [-27.8, -24.2, -21.7], "HSE06-D3(BJ)": [-31.7, -27.3, -24.3], "ωB97M-V": [-28.4, -24.6, -22.0], "spread": [3.9, 3.1, 2.6]}, "log10_rate_per_site_per_second_if_it_were_the_only_reaction": {"r²SCAN+rVV10": [-26.0, -21.9, -19.1], "rev-vdW-DF2": [-27.4, -23.1, -20.1], "optB88-vdW": [-23.6, -20.0, -17.5], "HSE06-D3(BJ)": [-27.4, -23.1, -20.1], "ωB97M-V": [-24.1, -20.4, -17.9], "spread": [3.8, 3.1, 2.6]}}]}}, "on_the_layer_with_one_molecule_missing": {"the_layer_alone": {"room_above_the_roomiest_site_Å": 4.3, "gap_eV": {"r²SCAN+rVV10": 5.64, "HSE06-D3(BJ)": 6.53}, "band_edges_from_the_vacuum_eV": {"r²SCAN+rVV10": {"highest_filled": -7.07, "lowest_empty": -1.43}, "HSE06-D3(BJ)": {"highest_filled": -7.71, "lowest_empty": -1.18}}, "dipole_e_Å": -0.1}, "binding": {"value": {"quantity": "adsorption energy of the whole precursor, which is negative where it binds", "eV": {"r²SCAN+rVV10": -0.92, "HSE06-D3(BJ)": -0.92, "optB88-vdW": -1.1, "rev-vdW-DF2": -0.74, "ωB97M-V": -0.97}, "agreement": "The slab's 5 methods with dispersion agree on the sign, and span 0.36 eV, or 39% of r²SCAN+rVV10's value."}, "held_by": "hydrogen bonding of its O to the face's H", "shortest_distances_Å": {"its O to the face's H": 1.93}, "height_of_its_Si_above_the_undisturbed_layer's_highest_heavy_atom_Å": 0.3, "bader_charge_of_the_bound_molecule_e": -0.03}, "reactions": [{"sort": "exchange of its NCO with the face's O–H", "equation": "O–H* + Si(NCO)₄ → O–Si(NCO)₃* + HNCO", "outcome": "DFT converged a saddle, which in the learned potential leads from the whole precursor to the products. On the way in between the inhibitors, the potential found no hump that lay above both its own top of the reaction and a level 1.1 eV under the gas.", "values": [{"quantity": "energy of the saddle, from the layer and the gas apart", "eV": {"r²SCAN+rVV10": 0.73, "HSE06-D3(BJ)": 0.77, "optB88-vdW": 0.55, "rev-vdW-DF2": 0.84, "ωB97M-V": 0.8}, "agreement": "The slab's 5 methods with dispersion agree on the sign, and span 0.29 eV, or 40% of r²SCAN+rVV10's value."}, {"quantity": "barrier, from the bound precursor to the saddle", "eV": {"r²SCAN+rVV10": 1.65, "HSE06-D3(BJ)": 1.69, "optB88-vdW": 1.65, "rev-vdW-DF2": 1.58, "ωB97M-V": 1.77}, "agreement": "The slab's 5 methods with dispersion span 0.19 eV, or 12% of r²SCAN+rVV10's value."}, {"quantity": "that top less the same reaction's on the clean face, each from its own reactants apart, in its own cell and at its own best site, which needn't be the same one", "eV": {"r²SCAN+rVV10": 0.5, "HSE06-D3(BJ)": 0.53, "optB88-vdW": 0.37, "rev-vdW-DF2": 0.51, "ωB97M-V": 0.42}, "agreement": "The slab's 5 methods with dispersion agree on the sign, and span 0.16 eV, or 32% of r²SCAN+rVV10's value."}, {"quantity": "reaction energy with all the products on the surface, from the layer and the gas apart", "eV": {"r²SCAN+rVV10": -0.92, "HSE06-D3(BJ)": -0.86, "optB88-vdW": -1.04, "rev-vdW-DF2": -0.67, "ωB97M-V": -0.97}, "agreement": "The slab's 5 methods with dispersion agree on the sign, and span 0.37 eV, or 40% of r²SCAN+rVV10's value."}, {"quantity": "reaction energy with its last product in the gas, from the layer and the gas apart", "eV": {"r²SCAN+rVV10": -0.44, "HSE06-D3(BJ)": -0.43, "optB88-vdW": -0.53, "rev-vdW-DF2": -0.27, "ωB97M-V": -0.51}, "agreement": "The slab's 5 methods with dispersion agree on the sign, and span 0.26 eV, or 59% of r²SCAN+rVV10's value."}], "states": [{"state": "the reaction's top", "energy_eV": 0.73, "lengths_Å": {"H98–N141": 1.29, "Si138–O97": 1.79, "O97–H98": 1.21, "Si138–N141": 1.94}, "height_of_its_Si_above_the_undisturbed_layer's_highest_heavy_atom_Å": -0.4, "bonded_neighbours_Å": {"O97": "H98 1.21, Si79 1.66, Si138 1.79", "H98": "O97 1.21, N141 1.29", "Si138": "N150 1.70, N147 1.72, N144 1.75, N141 1.94, O97 1.79", "N141": "C140 1.21, H98 1.29, Si138 1.94"}, "bader_charges_e": {"O97": -1.57, "H98": 0.62, "Si138": 3.31, "N141": -1.64}, "gap_eV": {"r²SCAN+rVV10": 5.4, "HSE06-D3(BJ)": 6.31}, "dipole_e_Å": -0.56}, {"state": "the products on the surface", "energy_eV": -0.92, "lengths_Å": {"H98–N141": 1.02, "Si138–O97": 1.62, "O97–H98": 2.78, "Si138–N141": 3.53}, "height_of_its_Si_above_the_undisturbed_layer's_highest_heavy_atom_Å": -1.0, "bonded_neighbours_Å": {"O97": "Si138 1.62, Si79 1.63", "H98": "N141 1.02", "Si138": "O97 1.62, N150 1.68, N147 1.69, N144 1.70", "N141": "H98 1.02, C140 1.21"}, "bader_charges_e": {"O97": -1.67, "H98": 0.51, "Si138": 3.32, "N141": -1.4}, "gap_eV": {"r²SCAN+rVV10": 5.41, "HSE06-D3(BJ)": 6.31}, "dipole_e_Å": -0.53}, {"state": "the surface without what leaves", "energy_eV": -0.44, "lengths_Å": {"Si138–O97": 1.62}, "height_of_its_Si_above_the_undisturbed_layer's_highest_heavy_atom_Å": -1.0, "bonded_neighbours_Å": {"O97": "Si138 1.62, Si79 1.64", "Si138": "O97 1.62, N150 1.68, N147 1.69, N144 1.69"}, "bader_charges_e": {"O97": -1.67, "Si138": 3.33}, "gap_eV": {"r²SCAN+rVV10": 5.54, "HSE06-D3(BJ)": 6.44}, "dipole_e_Å": -0.24}], "positions_Å": {"the reaction's top": "Si79 11.21 6.68 14.89; O97 11.36 5.59 16.13; H98 10.42 5.11 16.70; Si138 12.10 5.72 17.76; O139 8.93 3.81 19.52; C140 9.63 4.34 18.77; N141 10.35 4.90 17.97; O142 15.73 7.06 16.52; C143 14.71 6.56 16.79; N144 13.67 6.02 17.03; O145 14.45 3.27 19.77; C146 13.61 3.96 19.35; N147 12.70 4.64 18.97; O148 12.04 9.48 18.98; C149 11.89 8.35 18.70; N150 11.66 7.20 18.44"}}, {"sort": "an attack across the Si–O bond that anchors the inhibitor", "equation": "O–[C₃H₉Si]* + Si(NCO)₄ → O–Si(NCO)₃* + [C₃H₉Si]NCO", "outcome": "DFT converged a saddle, which in the learned potential leads from the whole precursor to the products. On the way in between the inhibitors, the potential found no hump that lay above both its own top of the reaction and a level 1.1 eV under the gas.", "values": [{"quantity": "energy of the saddle, from the layer and the gas apart", "eV": {"r²SCAN+rVV10": 1.55, "HSE06-D3(BJ)": 1.69, "optB88-vdW": 1.42, "rev-vdW-DF2": 1.74, "ωB97M-V": 1.41}, "agreement": "The slab's 5 methods with dispersion agree on the sign, and span 0.33 eV, or 21% of r²SCAN+rVV10's value."}, {"quantity": "barrier, from the bound precursor to the saddle", "eV": {"r²SCAN+rVV10": 2.47, "HSE06-D3(BJ)": 2.61, "optB88-vdW": 2.52, "rev-vdW-DF2": 2.48, "ωB97M-V": 2.38}, "agreement": "The slab's 5 methods with dispersion span 0.23 eV, or 9% of r²SCAN+rVV10's value."}, {"quantity": "reaction energy with all the products on the surface, from the layer and the gas apart", "eV": {"r²SCAN+rVV10": -0.61, "HSE06-D3(BJ)": -0.52, "optB88-vdW": -0.67, "rev-vdW-DF2": -0.27, "ωB97M-V": -0.71}, "agreement": "The slab's 5 methods with dispersion agree on the sign, and span 0.44 eV, or 72% of r²SCAN+rVV10's value."}, {"quantity": "reaction energy with its last product in the gas, from the layer and the gas apart", "eV": {"r²SCAN+rVV10": -0.17, "HSE06-D3(BJ)": -0.08, "optB88-vdW": -0.06, "rev-vdW-DF2": 0.0, "ωB97M-V": -0.17}, "agreement": "The slab's 5 methods with dispersion span 0.17 eV, or 100% of r²SCAN+rVV10's value."}], "states": [{"state": "the reaction's top", "energy_eV": 1.55, "lengths_Å": {"Si112–N141": 2.1, "Si138–O96": 1.83, "Si112–O96": 2.19, "Si138–N141": 1.79}, "height_of_its_Si_above_the_undisturbed_layer's_highest_heavy_atom_Å": -0.4, "bonded_neighbours_Å": {"O96": "Si74 1.66, Si138 1.83, Si112 2.19", "Si112": "C113 1.86, C121 1.87, C117 1.88, N141 2.10, O96 2.19", "Si138": "N147 1.72, N144 1.75, N141 1.79, N150 1.81, O96 1.83", "N141": "C140 1.23, Si138 1.79, Si112 2.10"}, "bader_charges_e": {"O96": -1.65, "Si112": 2.93, "Si138": 3.3, "N141": -1.75}, "gap_eV": {"r²SCAN+rVV10": 4.59, "HSE06-D3(BJ)": 5.55}, "dipole_e_Å": -0.41}, {"state": "the products on the surface", "energy_eV": -0.61, "lengths_Å": {"Si112–N141": 1.75, "Si138–O96": 1.62, "Si112–O96": 3.78, "Si138–N141": 3.37}, "height_of_its_Si_above_the_undisturbed_layer's_highest_heavy_atom_Å": -0.5, "bonded_neighbours_Å": {"O96": "Si138 1.62, Si74 1.63", "Si112": "N141 1.75, C113 1.86, C121 1.86, C117 1.86", "Si138": "O96 1.62, N147 1.68, N150 1.68, N144 1.69", "N141": "C140 1.20, Si112 1.75"}, "bader_charges_e": {"O96": -1.68, "Si112": 3.02, "Si138": 3.33, "N141": -1.77}, "gap_eV": {"r²SCAN+rVV10": 5.43, "HSE06-D3(BJ)": 6.34}, "dipole_e_Å": -0.36}, {"state": "the surface without what leaves", "energy_eV": -0.17, "lengths_Å": {"Si138–O96": 1.61}, "height_of_its_Si_above_the_undisturbed_layer's_highest_heavy_atom_Å": -0.5, "bonded_neighbours_Å": {"O96": "Si138 1.61, Si74 1.63", "Si138": "O96 1.61, N147 1.68, N150 1.69, N144 1.69"}, "bader_charges_e": {"O96": -1.68, "Si138": 3.32}, "gap_eV": {"r²SCAN+rVV10": 5.55, "HSE06-D3(BJ)": 6.42}, "dipole_e_Å": -0.06}]}], "rates": {"celsius": [150, 250, 350], "gas_pressure_Pa": 10, "log10_collisions_with_a_site_per_second": [4.3, 4.2, 4.2], "the_whole_molecule": {"vibrations": "estimated", "entropy_of_adsorption_J_per_mol_K_at_250_C_and_1_bar": -187, "desorption": {"log10_prefactor_per_second_at_250_C": 17.8, "arrhenius_activation_energy_eV_at_250_C": {"r²SCAN+rVV10": 0.81, "rev-vdW-DF2": 0.63, "optB88-vdW": 0.99, "HSE06-D3(BJ)": 0.81, "ωB97M-V": 0.86}, "log10_rate_constant_per_second": {"r²SCAN+rVV10": [8.2, 10.0, 11.3], "rev-vdW-DF2": [10.3, 11.8, 12.7], "optB88-vdW": [6.0, 8.3, 9.8], "HSE06-D3(BJ)": [8.1, 10.0, 11.2], "ωB97M-V": [7.5, 9.5, 10.8], "spread": [4.3, 3.5, 2.9]}}, "log10_share_of_sites_taken_if_it_did_not_react": {"r²SCAN+rVV10": [-3.9, -5.8, -7.1], "rev-vdW-DF2": [-6.0, -7.5, -8.5], "optB88-vdW": [-1.7, -4.1, -5.6], "HSE06-D3(BJ)": [-3.9, -5.8, -7.1], "ωB97M-V": [-3.2, -5.3, -6.6], "spread": [4.3, 3.4, 2.9]}}, "reactions": [{"equation": "O–H* + Si(NCO)₄ → O–Si(NCO)₃* + HNCO", "vibrations": "calculated and estimated", "over_its_transition_state_from_the_bound_molecule": {"log10_prefactor_per_second_at_250_C": 11.1, "arrhenius_activation_energy_eV_at_250_C": {"r²SCAN+rVV10": 1.52, "rev-vdW-DF2": 1.44, "optB88-vdW": 1.52, "HSE06-D3(BJ)": 1.55, "ωB97M-V": 1.64}, "log10_rate_constant_per_second": {"r²SCAN+rVV10": [-6.9, -3.5, -1.1], "rev-vdW-DF2": [-6.0, -2.8, -0.5], "optB88-vdW": [-6.9, -3.5, -1.1], "HSE06-D3(BJ)": [-7.4, -3.8, -1.4], "ωB97M-V": [-8.3, -4.6, -2.1], "spread": [2.3, 1.8, 1.6]}}, "log10_reverse_rate_constant_per_second": {"r²SCAN+rVV10": [-6.0, -2.5, -0.1], "rev-vdW-DF2": [-4.2, -1.0, 1.1], "optB88-vdW": [-5.3, -1.9, 0.4], "HSE06-D3(BJ)": [-5.7, -2.2, 0.2], "ωB97M-V": [-7.3, -3.5, -0.9], "spread": [3.1, 2.5, 2.0]}, "desorption_of_its_by_product": {"log10_prefactor_per_second_at_250_C": 16.1, "arrhenius_activation_energy_eV_at_250_C": {"r²SCAN+rVV10": 0.38, "optB88-vdW": 0.41, "HSE06-D3(BJ)": 0.33, "ωB97M-V": 0.36}, "log10_rate_constant_per_second": {"r²SCAN+rVV10": [11.6, 12.4, 13.0], "rev-vdW-DF2": [12.6, "at once", "at once"], "optB88-vdW": [11.2, 12.2, 12.8], "HSE06-D3(BJ)": [12.2, 13.0, "at once"], "ωB97M-V": [11.8, 12.6, "at once"], "spread": [1.4, null, null]}}, "log10_chance_that_a_colliding_molecule_reacts_before_it_leaves": {"r²SCAN+rVV10": [-15.1, -13.5, -12.4], "rev-vdW-DF2": [-16.3, -14.5, -13.2], "optB88-vdW": [-12.9, -11.7, -10.9], "HSE06-D3(BJ)": [-15.5, -13.8, -12.7], "ωB97M-V": [-15.8, -14.1, -12.9], "spread": [3.4, 2.8, 2.3]}, "log10_rate_per_site_per_second_if_it_were_the_only_reaction": {"r²SCAN+rVV10": [-10.8, -9.3, -8.2], "rev-vdW-DF2": [-12.1, -10.3, -9.1], "optB88-vdW": [-8.6, -7.5, -6.7], "HSE06-D3(BJ)": [-11.3, -9.6, -8.5], "ωB97M-V": [-11.6, -9.9, -8.7], "spread": [3.5, 2.8, 2.4]}}, {"equation": "O–[C₃H₉Si]* + Si(NCO)₄ → O–Si(NCO)₃* + [C₃H₉Si]NCO, where the inhibitor's group is in square brackets", "vibrations": "estimated", "over_its_transition_state_from_the_bound_molecule": {"log10_prefactor_per_second_at_250_C": 8.6, "log10_rate_constant_per_second": {"r²SCAN+rVV10": [-20.2, -14.7, -11.0], "rev-vdW-DF2": [-20.3, -14.8, -11.0], "optB88-vdW": [-20.8, -15.2, -11.4], "HSE06-D3(BJ)": [-21.9, -16.1, -12.1], "ωB97M-V": [-19.2, -13.9, -10.3], "spread": [2.7, 2.2, 1.8]}}, "log10_rate_per_site_per_second_if_it_were_the_only_reaction": {"r²SCAN+rVV10": [-24.1, -20.5, -18.0], "rev-vdW-DF2": [-26.3, -22.3, -19.5], "optB88-vdW": [-22.6, -19.3, -17.0], "HSE06-D3(BJ)": [-25.8, -21.9, -19.2], "ωB97M-V": [-22.4, -19.1, -16.9], "spread": [3.9, 3.2, 2.6]}}]}}, "run_times": ["annealing of the layer with the learned potential PET-MAD and D3(BJ), 2 runs (137 to 149 atoms): 374 to 556 s each on 16 vCPUs (AMD EPYC).", "search for the precursor's poses on the layer with the learned potential PET-MAD and D3(BJ), 2 runs (150 to 162 atoms): 1,085 to 1,109 s each on 16 vCPUs (AMD EPYC).", "search for the precursor's reaction in the layer with the learned potential PET-MAD and D3(BJ), 4 runs (150 to 162 atoms): 2,910 to 4,068 s each on 16 vCPUs (AMD EPYC).", "r²SCAN+rVV10 relaxation of a molecule in the DFT code, with the learned potential PET-MAD choosing the steps, 4 runs (4 to 16 atoms): 15 to 113 s each on 8 vCPUs (AMD EPYC).", "r²SCAN+rVV10 single point of a molecule in the DFT code, with a search for lower electronic states, 4 runs (4 to 16 atoms): 25 to 43 s each on 8 vCPUs (AMD EPYC).", "r²SCAN+rVV10 relaxation, with the learned potential PET-MAD choosing the steps, 19 runs (134 to 162 atoms): 31 to 388 s each on 16 vCPUs (AMD EPYC, Intel Xeon).", "anneals by molecular dynamics, and relaxations with a learned potential, and not DFT, 6 runs (150 to 162 atoms): 120 to 195 s each on one shared H100.", "r²SCAN+rVV10 single point, with a search for lower electronic states, 16 runs (134 to 162 atoms): 62 to 234 s each on 16 vCPUs (AMD EPYC, Intel Xeon).", "r²SCAN+rVV10 search for a saddle in the DFT code, with the learned potential PET-MAD choosing the steps, 8 runs (150 to 162 atoms): 74 to 201 s each on 16 vCPUs (AMD EPYC, Intel Xeon).", "search for a free molecule's chelates with the learned potential PET-MAD and D3(BJ), 4 runs (16 atoms): 67 to 72 s each on 8 vCPUs (AMD EPYC).", "rev-vdW-DF2 single point, with a search for lower electronic states, 2 runs (137 to 149 atoms): 55 to 59 s each on 16 vCPUs (AMD EPYC).", "optB88-vdW single point, with a search for lower electronic states, 2 runs (137 to 149 atoms): 60 to 127 s each on 16 vCPUs (Intel Xeon).", "HSE06-D3(BJ) single point, with a search for lower electronic states (149 atoms): 14 s on one H200.", "ωB97M-V single point, with a search for lower electronic states (149 atoms): 26 s on one H200.", "rev-vdW-DF2 single point of a molecule in the DFT code, with a search for lower electronic states, 4 runs (4 to 16 atoms): 20 to 60 s each on 8 vCPUs (AMD EPYC, Intel Xeon).", "optB88-vdW single point of a molecule in the DFT code, with a search for lower electronic states, 4 runs (4 to 16 atoms): 11 to 60 s each on 8 vCPUs (AMD EPYC, Intel Xeon).", "HSE06-D3(BJ) single point of a molecule in the DFT code, with a search for lower electronic states (13 atoms): 37 s on 16 vCPUs (AMD EPYC).", "ωB97M-V single point of a molecule in the DFT code, with a search for lower electronic states (13 atoms): 242 s on 16 vCPUs (Intel Xeon).", "HSE06-D3(BJ) single point of a molecule in the DFT code, with a search for lower electronic states, 3 runs (4 to 16 atoms): 39 to 104 s each on 8 vCPUs (AMD EPYC, Intel Xeon).", "ωB97M-V single point of a molecule in the DFT code, with a search for lower electronic states, 3 runs (4 to 16 atoms): 56 to 192 s each on 8 vCPUs (AMD EPYC).", "rev-vdW-DF2 single points on 7 structures in the DFT code, with a search for lower electronic states, 2 runs (150 to 162 atoms): 1,070 to 1,839 s each on 16 vCPUs (Intel Xeon).", "optB88-vdW single points on 7 structures in the DFT code, with a search for lower electronic states, 2 runs (150 to 162 atoms): 346 to 371 s each on 16 vCPUs (AMD EPYC).", "HSE06-D3(BJ) single points on 7 structures in the DFT code, with a search for lower electronic states, 2 runs (150 to 162 atoms): 1,552 to 2,003 s each on 16 vCPUs (AMD EPYC).", "ωB97M-V single points on 7 structures in the DFT code, with a search for lower electronic states, 2 runs (150 to 162 atoms): 17,069 to 17,498 s each on 16 vCPUs (Intel Xeon).", "HSE06-D3(BJ) single point, with a search for lower electronic states (137 atoms): 19 s on one H100.", "ωB97M-V single point, with a search for lower electronic states (137 atoms): 30 s on one H100.", "r²SCAN+rVV10 force constants by finite differences in the DFT code, 3 runs (137 to 150 atoms): 191 to 996 s each on 16 vCPUs (AMD EPYC, Intel Xeon).", "r²SCAN+rVV10 force constants by finite differences in the DFT code (13 atoms): 1,872 s on 8 vCPUs (Intel Xeon)."]}